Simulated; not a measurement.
{"formula": "K2CuNbS4", "space_group": "Fddd", "property": "the gap and the moments in a hybrid functional", "method": {"name": "a hybrid functional, starting from the crystal as relaxed in r²SCAN+rVV10", "program": "dft", "settings": {"hybrid": "B3LYP"}, "run_in": "B3LYP", "as_run": ["The DFT code calculated the crystal as relaxed in r²SCAN+rVV10, with no atom moved, in B3LYP, which has 20% exact exchange at every range, with parameters fitted to molecules."], "in_general": "Bands and any moments are made self-consistent in the hybrid from the ground state's magnetic order, with atoms held and without spin–orbit coupling. The less a crystal screens, the more exact exchange it needs. In our tests against 125 nonmagnetic solids' measured gaps, HSE06 was mostly nearer where PBE0 gave under 5 eV, which averaged 0.5 too wide. PBE0 was nearer above. Beyond 6.5 eV both fell short. The DFT code gives the levels and the moments, and our own scripts find the band edges among them."}, "notes": ["The DFT code calculated the crystal as relaxed in r²SCAN+rVV10, with no atom moved, in B3LYP, which has 20% exact exchange at every range, with parameters fitted to molecules."], "values": {"band_gap_by_B3LYP_in_eV": 3.37}, "structure": {"origin_choice": 2, "cell": {"a": 5.525, "b": 12.969, "c": 22.868}, "sites": [["K", "16g", 0.125, 0.125, 0.446], ["Cu", "8a", 0.125, 0.125, 0.125], ["Nb", "8b", 0.125, 0.125, 0.625], ["S", "32h", 0.1196, 0.2732, 0.9313]], "relaxed_in": "r²SCAN+rVV10", "starting_structure": "a measured one from the Crystallography Open Database"}, "notes_on_the_results": {"notes": ["Band gap (B3LYP): 3.37 eV, indirect, from a point near k = (0.47, 0, 0) to a point near k = (0, 0, 0.72). The least direct gap is 3.59 eV, at a point near k = (0.47, 0, 0). r²SCAN+rVV10's own gap is 2.20 eV, and its least direct gap is 2.41 eV. Here k is in the reciprocal axes of the conventional cell."]}, "run_times": {"this_calculation": ["B3LYP single point with band energies (16 atoms, 30 k-points, bands at 5 k-points): 50 s on 16 vCPUs (Intel Xeon)."]}}